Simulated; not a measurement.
{"material": "amorphous SiO₂/largely crystalline HfO₂ with an oxide layer of 75% Ta and 25% In", "family": "dipole layers between amorphous silica and largely crystalline hafnia", "design": {"dopant": "In", "codopant": "Ta", "share": 75}, "added_cations_1e14_per_cm2": {"In": 1.81, "Ta": 5.44}, "method": "Learned potentials made this structure. NEP89 quenched the two films, and PET-MAD relaxed them, and then, with every mass set to 25 u, melted the middle of the stack at 5000 K, held it at 3200 K for 4.5 ps, cooled it to 1400 K in 9 ps and then to 100 K, and relaxed it. r²SCAN at 500 eV (PAW, Γ point, dipole correction) then relaxed it for up to 12 steps, towards 0.12 eV/Å. Atoms tagged 0 stayed where the potentials put them, and those tagged 2 moved as one body. The undoped stacks' and crystalline oxides' values were calculated beforehand in the DFT code, with the same PAW files. A threshold shift is the vacuum step of a blank, which is the same stack with a layer of HfO₂, less this stack's.", "check_against_measurements": "This method missed its check: for six elements, differences between mean shifts were 0.32 V off, where 0.25 was allowed and predicting no change gives 0.44. That supports a large change's direction, and not its size. The other quantities are unchecked. No measured shift was compared for In.", "limits": "There is no silicon channel, gate metal or fixed charge, and the layer was put at the interface by hand. The potentials have no explicit long-range electrostatics. PET-MAD's energies favour large dipoles more than r²SCAN's do, so it probably exaggerates differences between layers. The slab's free faces can set its gap. The melt's height is fixed by an assumed volume for each oxide, which the added thickness mostly repeats.", "note": "This is one small glass. Its step scatters from glass to glass by 0.6 to 1.2 V, depending on the layer, so only the mean of many is a prediction. A state's shares are as the DFT code divides it among the atoms, and another division would give other shares.", "zero_of_the_shifts": "The blank only adds HfO₂ to HfO₂, which should shift nothing, yet its vacuum step lies 0.26 ± 0.05 V from that of the stack with no layer, for an unknown cause. So the zero of these shifts is unsure by about that much, and those from the blank were mostly more negative than the measured ones. This layer's mean shift is negative from the blank and positive from the stack with no layer, so the calculation doesn't show which way it moves a threshold.", "threshold_shift_of_all_cells_V": {"mean": -0.148, "standard_error": 0.063, "cells": 125, "mean_from_the_stack_with_no_layer": 0.108}, "r2SCAN": {"vacuum_step_hafnia_less_silica_eV": 0.001, "slab_gap_eV": 3.265, "highest_filled_state_shares": {"O": 0.95, "Si": 0.0, "Hf": 0.05, "In": 0.0, "Ta": 0.0}, "lowest_empty_state_shares": {"O": 0.58, "Si": 0.13, "Hf": 0.0, "In": 0.28, "Ta": 0.01}, "threshold_shift_V": -1.862, "largest_force_left_eV_per_angstrom": 0.495, "dopants": {"In": {"effective_coordination_number": 3.91, "oxygen_bond_angstrom": 2.058, "share_of_its_oxygens_on_Si": 1.0, "share_of_its_oxygens_on_Hf": 0.0}, "Ta": {"effective_coordination_number": 5.04, "oxygen_bond_angstrom": 1.929, "share_of_its_oxygens_on_Si": 0.41, "share_of_its_oxygens_on_Hf": 0.62}}, "Si_O_Si_bridges": 37, "oxygens_on_one_Si": 21, "O_O_bonds": 0}, "structure_from_the_learned_potentials": {"cell_angstrom": [10.5, 10.5, 30.0], "elements": "O O O O Si O Si O O O O O Si O O Si Si Si O Si Si O O O Si O Si O O Si O O O Si O O O O O Si Si O O Si O O O O O Si Si O O O O O O Si Si O Si O O O Si Si O O Si O O Si O Hf Hf O O O O O O O O O O O O Hf O O Hf Hf O O O Hf Hf O O Hf O Hf Hf O Hf Hf Hf Hf O O Hf O Hf O O O O O O O O O O Hf O O O O Hf Hf Hf Hf O O O O Hf O Hf O O Hf O O In O Ta O O Ta O O O Ta O O Ta O O O Ta O O O Ta In O O O O", "tags": "01001111001000010100011011110001001000001110110010001011111100011010110121211222221112211222122211121112112111222212111121112122211212222221211111111111111111111111111111", "positions_angstrom": [[7.958, 3.794, 7.852], [9.721, 6.932, 15.231], [5.118, 6.359, 5.552], [9.864, 5.05, 6.301], [3.016, 9.441, 9.868], [0.622, 3.2, 9.992], [2.149, 1.965, 13.711], [0.958, 0.988, 14.216], [9.252, 0.925, 8.004], [0.346, 1.408, 5.87], [4.824, 4.037, 16.14], [6.62, 9.999, 7.866], [1.799, 3.466, 8.814], [5.679, 4.941, 7.641], [5.818, 0.955, 5.693], [8.5, 6.132, 14.52], [1.825, 1.175, 6.548], [5.21, 8.7, 11.58], [1.164, 7.209, 6.759], [4.845, 2.131, 6.244], [5.746, 4.946, 6.008], [6.378, 3.456, 9.876], [7.464, 3.404, 12.2], [1.703, 10.051, 6.554], [0.319, 2.561, 11.445], [2.437, 0.23, 10.599], [7.217, 6.61, 11.776], [4.858, 3.007, 11.972], [5.318, 7.782, 7.882], [0.31, 5.913, 7.333], [3.46, 8.271, 6.207], [2.439, 3.181, 14.723], [8.858, 8.914, 9.032], [5.643, 9.071, 8.815], [7.129, 6.72, 15.167], [2.117, 8.838, 8.632], [7.311, 4.863, 5.543], [4.976, 3.59, 5.492], [1.847, 2.175, 7.836], [2.095, 8.552, 7.034], [9.356, 7.435, 9.647], [6.647, 2.841, 14.652], [6.24, 8.848, 10.263], [9.296, 1.217, 6.374], [6.154, 7.672, 12.387], [3.207, 3.491, 9.554], [4.357, 10.012, 9.133], [9.771, 6.56, 8.358], [8.04, 6.817, 10.391], [6.4, 3.652, 8.325], [5.002, 7.804, 6.282], [8.697, 2.614, 5.798], [0.131, 7.488, 10.612], [8.28, 0.032, 5.824], [7.906, 0.595, 10.295], [8.879, 9.309, 11.947], [1.814, 2.506, 12.188], [8.399, 10.422, 8.944], [8.822, 0.376, 11.71], [1.639, 5.837, 14.907], [6.719, 10.214, 6.229], [3.318, 1.574, 5.97], [5.481, 2.404, 7.754], [10.23, 1.053, 11.237], [5.737, 2.635, 15.949], [8.514, 4.124, 6.356], [3.736, 8.329, 10.889], [6.064, 8.851, 5.604], [6.124, 3.79, 11.426], [6.175, 5.402, 11.586], [1.253, 4.799, 8.065], [0.842, 7.221, 15.242], [6.369, 2.392, 22.684], [0.961, 0.483, 19.228], [7.834, 2.389, 24.077], [1.687, 2.329, 19.209], [2.761, 6.999, 19.031], [1.116, 5.892, 22.688], [1.116, 9.396, 22.684], [1.119, 2.395, 22.694], [9.092, 9.405, 22.487], [3.88, 7.646, 24.443], [10.33, 5.966, 18.749], [6.991, 9.888, 17.6], [9.142, 2.091, 15.471], [6.686, 4.138, 24.506], [3.843, 9.406, 22.488], [4.116, 5.82, 20.295], [10.058, 9.292, 18.741], [3.878, 4.144, 24.454], [5.256, 7.64, 22.978], [7.838, 5.889, 24.076], [7.056, 9.73, 19.966], [1.441, 7.645, 24.496], [9.094, 2.393, 22.495], [5.25, 0.642, 22.976], [9.06, 5.882, 20.416], [10.172, 0.442, 20.766], [4.893, 7.746, 20.818], [10.5, 0.645, 22.979], [9.222, 9.616, 15.558], [8.95, 9.33, 20.44], [3.704, 9.571, 20.436], [6.691, 7.64, 24.502], [3.494, 2.495, 20.342], [3.539, 8.191, 17.25], [7.838, 9.394, 24.073], [0.823, 7.698, 18.788], [5.486, 6.278, 18.765], [1.882, 4.402, 17.304], [2.588, 5.892, 24.073], [6.366, 9.391, 22.688], [2.587, 2.393, 24.082], [9.126, 4.144, 24.45], [4.968, 4.084, 20.847], [1.434, 0.642, 24.506], [7.729, 4.625, 19.76], [10.387, 4.352, 20.851], [4.421, 1.981, 18.733], [2.436, 0.593, 20.703], [9.125, 0.642, 24.452], [3.531, 9.31, 15.538], [4.996, 0.594, 20.794], [5.942, 5.908, 16.758], [6.683, 0.642, 24.502], [10.393, 7.688, 20.775], [3.876, 0.645, 24.45], [1.438, 4.146, 24.508], [0.003, 7.645, 22.975], [0.842, 4.112, 19.092], [6.046, 0.798, 18.849], [0.002, 4.142, 22.982], [2.208, 9.381, 18.824], [9.093, 5.895, 22.491], [9.13, 7.646, 24.444], [3.846, 5.89, 22.49], [2.587, 9.397, 24.072], [3.843, 2.397, 22.496], [5.25, 4.138, 22.982], [6.332, 9.74, 14.782], [6.367, 5.888, 22.691], [7.463, 8.77, 16.07], [7.701, 7.379, 17.676], [9.735, 3.143, 18.246], [10.326, 8.06, 12.5], [3.821, 6.291, 16.388], [4.612, 10.389, 14.472], [9.975, 3.263, 12.612], [8.749, 4.59, 14.599], [6.462, 8.128, 18.906], [2.625, 4.457, 20.082], [8.472, 6.58, 12.906], [4.74, 9.324, 18.688], [10.248, 0.661, 15.628], [7.326, 4.591, 17.093], [8.323, 1.064, 13.059], [7.919, 3.336, 18.427], [7.482, 1.891, 19.576], [6.611, 2.182, 17.256], [3.418, 1.062, 13.433], [8.363, 2.896, 13.752], [1.073, 8.261, 14.029], [4.956, 9.921, 12.56], [4.761, 1.365, 15.673], [2.831, 4.684, 15.843], [3.51, 1.956, 10.924], [1.355, 7.763, 16.712], [5.524, 7.971, 16.852], [0.653, 0.77, 17.193], [7.782, 7.475, 20.27]]}, "structure_after_r2SCAN": {"cell_angstrom": [10.5, 10.5, 30.0], "elements": "O O O O Si O Si O O O O O Si O O Si Si Si O Si Si O O O Si O Si O O Si O O O Si O O O O O Si Si O O Si O O O O O Si Si O O O O O O Si Si O Si O O O Si Si O O Si O O Si O Hf Hf O O O O O O O O O O O O Hf O O Hf Hf O O O Hf Hf O O Hf O Hf Hf O Hf Hf Hf Hf O O Hf O Hf O O O O O O O O O O Hf O O O O Hf Hf Hf Hf O O O O Hf O Hf O O Hf O O In O Ta O O Ta O O O Ta O O Ta O O O Ta O O O Ta In O O O O", "tags": "01001111001000010100011011110001001000001110110010001011111100011010110121211222221112211222122211121112112111222212111121112122211212222221211111111111111111111111111111", "positions_angstrom": [[7.958, 3.794, 7.852], [9.786, 6.731, 15.312], [5.118, 6.359, 5.552], [9.864, 5.05, 6.301], [3.017, 9.422, 9.864], [0.613, 3.242, 9.96], [2.19, 1.948, 13.673], [1.036, 0.957, 14.201], [9.252, 0.925, 8.004], [0.346, 1.408, 5.87], [4.84, 4.029, 16.093], [6.62, 9.999, 7.866], [1.799, 3.466, 8.814], [5.679, 4.941, 7.641], [5.818, 0.955, 5.693], [8.507, 6.133, 14.541], [1.825, 1.175, 6.548], [5.172, 8.498, 11.526], [1.164, 7.209, 6.759], [4.845, 2.131, 6.244], [5.746, 4.946, 6.008], [6.422, 3.565, 9.886], [7.328, 2.445, 12.095], [1.703, 10.051, 6.554], [0.27, 2.62, 11.406], [2.439, 0.197, 10.619], [7.352, 6.441, 11.817], [4.815, 3.119, 11.926], [5.318, 7.782, 7.882], [0.31, 5.913, 7.333], [3.46, 8.271, 6.207], [2.503, 3.166, 14.666], [8.858, 8.914, 9.032], [5.643, 9.071, 8.815], [7.142, 6.744, 15.163], [2.117, 8.838, 8.632], [7.311, 4.863, 5.543], [4.976, 3.59, 5.492], [1.847, 2.175, 7.836], [2.095, 8.552, 7.034], [9.364, 7.432, 9.655], [6.604, 2.763, 14.581], [6.228, 8.811, 10.265], [9.296, 1.217, 6.374], [5.99, 7.259, 12.167], [3.207, 3.464, 9.552], [4.357, 10.012, 9.133], [9.771, 6.56, 8.358], [8.072, 6.742, 10.396], [6.4, 3.652, 8.325], [5.002, 7.804, 6.282], [8.697, 2.614, 5.798], [0.139, 7.517, 10.611], [8.28, 0.032, 5.824], [7.913, 0.592, 10.322], [8.88, 9.329, 11.847], [1.743, 2.547, 12.192], [8.435, 10.43, 8.986], [8.876, 0.415, 11.746], [1.734, 5.86, 14.795], [6.719, 10.214, 6.229], [3.318, 1.574, 5.97], [5.481, 2.404, 7.754], [10.227, 1.105, 11.15], [5.692, 2.603, 15.901], [8.514, 4.124, 6.356], [3.704, 8.23, 10.798], [6.064, 8.851, 5.604], [6.288, 3.494, 11.486], [6.871, 4.926, 12.017], [1.253, 4.799, 8.065], [0.863, 7.168, 15.232], [6.357, 2.393, 22.631], [0.918, 0.495, 19.113], [7.822, 2.39, 24.024], [1.685, 2.323, 19.082], [2.752, 7.041, 19.05], [1.104, 5.893, 22.634], [1.104, 9.397, 22.631], [1.107, 2.396, 22.641], [9.08, 9.406, 22.434], [3.868, 7.647, 24.39], [10.326, 5.961, 18.697], [6.972, 9.897, 17.597], [9.129, 2.182, 15.436], [6.674, 4.138, 24.453], [3.831, 9.407, 22.435], [4.096, 5.809, 20.268], [10.03, 9.27, 18.683], [3.866, 4.145, 24.401], [5.244, 7.641, 22.925], [7.827, 5.89, 24.023], [7.042, 9.734, 19.957], [1.429, 7.646, 24.443], [9.082, 2.394, 22.442], [5.238, 0.643, 22.923], [9.059, 5.869, 20.364], [10.167, 0.442, 20.682], [4.925, 7.753, 20.756], [10.488, 0.646, 22.926], [9.166, 9.55, 15.506], [8.945, 9.335, 20.395], [3.657, 9.58, 20.394], [6.68, 7.641, 24.449], [3.465, 2.491, 20.281], [3.519, 8.187, 17.244], [7.827, 9.394, 24.02], [0.804, 7.697, 18.762], [5.456, 6.255, 18.737], [1.86, 4.422, 17.218], [2.576, 5.893, 24.02], [6.354, 9.392, 22.635], [2.575, 2.394, 24.028], [9.114, 4.145, 24.397], [4.948, 4.084, 20.789], [1.423, 0.643, 24.452], [7.731, 4.625, 19.678], [10.383, 4.346, 20.787], [4.419, 2.012, 18.681], [2.396, 0.6, 20.613], [9.114, 0.642, 24.398], [3.5, 9.297, 15.511], [4.959, 0.593, 20.736], [5.948, 5.91, 16.764], [6.671, 0.643, 24.449], [10.384, 7.684, 20.724], [3.865, 0.646, 24.397], [1.426, 4.147, 24.455], [-0.008, 7.646, 22.921], [0.83, 4.103, 19.026], [6.029, 0.802, 18.829], [-0.01, 4.142, 22.929], [2.18, 9.402, 18.723], [9.081, 5.896, 22.437], [9.119, 7.647, 24.39], [3.834, 5.891, 22.437], [2.576, 9.398, 24.018], [3.832, 2.398, 22.443], [5.239, 4.139, 22.928], [6.306, 9.791, 14.788], [6.355, 5.889, 22.638], [7.406, 8.777, 16.085], [7.636, 7.347, 17.667], [9.731, 3.112, 18.179], [10.312, 8.106, 12.499], [3.833, 6.278, 16.391], [4.573, 10.348, 14.435], [9.803, 3.369, 12.441], [8.566, 4.583, 14.393], [6.422, 8.123, 18.93], [2.605, 4.453, 20.01], [8.542, 6.745, 12.969], [4.716, 9.327, 18.668], [10.153, 0.636, 15.46], [7.346, 4.577, 17.002], [8.826, 0.911, 13.31], [7.92, 3.329, 18.352], [7.469, 1.904, 19.522], [6.593, 2.158, 17.186], [3.47, 1.067, 13.274], [8.327, 2.811, 13.739], [0.992, 8.284, 14.072], [4.921, 9.625, 12.609], [4.685, 1.36, 15.617], [2.862, 4.684, 15.787], [3.482, 1.955, 10.966], [1.377, 7.697, 16.693], [5.49, 7.982, 16.829], [0.499, 0.723, 17.049], [7.779, 7.473, 20.236]]}, "run_times": ["melt and quench of 2 cells with the learned potential PET-MAD, 64 runs (170 atoms): 2,376 to 5,275 s each on 4 vCPUs (AMD EPYC, Intel Xeon).", "r²SCAN relaxation, 128 runs (170 atoms): 103 to 959 s each on 16 vCPUs (AMD EPYC, Intel Xeon).", "HSE06 single point, 4 runs (170 atoms): 453 to 756 s each on 16 vCPUs (AMD EPYC, Intel Xeon)."]}